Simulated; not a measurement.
{"series": "The hops that limit the travel of guests between the sites in rutile GeO2, at the charge +1", "what_changes": "the guest", "about": "These values are gathered from the members' own records, and the series may have further members that aren't given here. A pair of members is compared in the methods that have both. The methods disagree on it if two put it in opposite orders, each by more than any stated margin, and it's otherwise too close to tell if one is within that margin. Signs are counted likewise. A percentage is null where the mean size is within the margin. Agreement between methods doesn't show that they're right.", "quantities": [{"quantity": "the migration volume, in Å³", "methods_and_checks": ["Plane-wave PAW DFT, from supercells' stresses, with each method on its own lattice. This kind missed its check against measurements. The main methods missed five measured migration volumes, all small, by 93% of their mean size on average. Only one was in a host with a gap, germanium, where r²SCAN has the right sign but over twice the size. No saddle's anisotropy was checked. A migration volume can depend on the supercell's size, mostly in oxides and Ge. In r²SCAN a larger supercell changed 13 of 77 migration volumes by over 10% and 0.5 Å³, with a median of 19% among those. Ten of them were among the 32 in oxides, and two among the five in Ge."], "members": [{"member": "an interstitial Ag"}, {"member": "an interstitial Au", "r²SCAN": -2.0, "HSE06": -2.0, "PBEsol": -2.1}, {"member": "an interstitial Br"}, {"member": "an interstitial Cl", "note": "In its lowest form the added Cl has taken a site of O, and the lattice nearby has made room for the O that it ousted."}, {"member": "an interstitial Cu"}, {"member": "an interstitial F", "note": "The atom that moves most is O. In its lowest form the added F has taken a site of O, and the atom between the sites is the O that it ousted."}, {"member": "an interstitial H"}, {"member": "an interstitial K"}, {"member": "an interstitial N", "HSE06": -0.2, "PBEsol": 0.2}, {"member": "an interstitial Na"}]}]}